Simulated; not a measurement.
{"formula": "C16H12N2O2", "space_group": "P-1", "property": "lattice thermal conductivity", "of": {"temperature_K": 600}, "method": {"name": "the phonons' Boltzmann equation with three-phonon, four-phonon and isotope scattering, and wave-like tunnelling between branches, on forces from r²SCAN+rVV10", "program": "The DFT code, phono3py 4.13 and FourPhonon 1.3, with our own scripts for the force constants", "known_error": "In our tests near 300 K, some in PBEsol, crystals that were too anharmonic for this method or had imaginary modes came out at 0.3 to 4 times the measured value."}, "notes": ["An element's sites are numbered in the order in which the structure lists them.", "Wavevectors q are in the reciprocal axes of the conventional cell.", "The remaining notes are on the crystal's structure and ground state.", "In a crystal of molecules, the gap in r²SCAN+rVV10 was typically 35 to 45% narrower than by G₀W₀ in our tests."], "caution": "Some of these results are doubtful; see the notes after them.", "structure": {"cell": {"a": 5.742, "b": 6.592, "c": 8.651, "alpha": 77.88, "beta": 71.02, "gamma": 66.77}, "sites": [["C", "2i", 0.0016, 0.454, 0.209], ["C", "2i", 0.0577, 0.8052, 0.1015], ["C", "2i", 0.0547, 0.2561, 0.302], ["C", "2i", 0.2037, 0.0631, 0.8894], ["C", "2i", 0.2263, 0.2077, 0.4008], ["C", "2i", 0.2613, 0.8677, 0.9916], ["C", "2i", 0.2818, 0.5663, 0.307], ["C", "2i", 0.3347, 0.357, 0.404], ["H", "2i", 0.0328, 0.86, 0.7022], ["H", "2i", 0.1329, 0.4941, 0.8666], ["H", "2i", 0.27, 0.0499, 0.4752], ["H", "2i", 0.3614, 0.1132, 0.8036], ["H", "2i", 0.4645, 0.765, 0.9851], ["H", "2i", 0.4591, 0.3281, 0.4836], ["O", "2i", 0.3655, 0.7125, 0.3079], ["N", "2i", 0.1164, 0.602, 0.2055]], "relaxed_in": "r²SCAN+rVV10", "starting_structure": "a measured one from the Crystallography Open Database"}, "values": {"conductivity_W_per_m_K": null}, "ground_state": {"method": "r²SCAN+rVV10", "program": "dft", "energy_above_hull_meV_per_atom": 214, "magnetic_order": "none"}, "notes_on_the_results": {"notes": ["The conductivity isn't settled, since the calculation gives its phonons a mean width of 13.2% of their frequencies, which is too wide for the method, whose limit is 8%. That width may be the method's error, since the crystal has stiff bonds, with phonons up to 3225 cm⁻¹, and where such bonds swing, as in a molecular ion, this method can overstate four-phonon scattering. Without four-phonon scattering, whose calculated rates are unsure once they are so high, the mean width would be 2.2%. The fitted force constants give no imaginary phonon.", "Much of the heat would pass by tunnelling between modes, which this method overestimates in a crystal of weakly bound layers, chains or molecules. The solution itself came to 1.91 W/(m K), as a mean over directions. That and the figures below may be far off, and count as no values. In our tests, crystals that were too anharmonic mostly came out at 0.4 to 0.9 times their measured conductivities, but CuI at 4 times. The force constants were fitted to the forces in 142 randomly displaced supercells, with Born charges found by perturbation theory with r²SCAN.", "By direction, the solution came to 2.43 W/(m K) along a, 1.90 along b and 1.74 along c, and its principal values are 0.68, 2.15 and 2.91. The lowest lies 37° from the normal to a and b. The lowest isn't settled, since much of it is tunnelling between modes, which this method overestimates across weakly bound layers or chains. The middle principal value, 2.15, may be too high, since 83% of it is tunnelling between modes, which this method overestimates across weakly bound chains or molecules.", "The heat capacity is 2.87 MJ/(m³ K). In displacements as large as classical thermal motion's, the cubic forces are 17% of the harmonic ones. The strongest bonds set that figure, which says little of a loosely held atom. Over all the modes, most of which carry little heat, the phonons' widths are on average 13.2% of their frequencies, and would be 2.2% without four-phonon scattering. Four-phonon collisions make 29% of the scattering of those that carry the heat.", "Half of the heat is carried by phonons below 36 cm⁻¹, and nine tenths below 89, in a spectrum that reaches 3225 and whose widest gap runs from 1701 to 3146. Half is carried by free paths of over 5.6 nm, in modes that hold 0.41% of the heat capacity. Half is carried by phonons that are faster than 2.4 km/s, and half by those that live longer than 2.0 ps. These medians follow whichever modes still carry the heat, so more scattering can raise them.", "By frequency, in steps of 20 cm⁻¹ from zero, the shares of the heat are 6, 49, 24, 9, 4, 2, 1 and 1%, with 4% above 160. By branch, counted from the lowest at each wavevector, the first 6 carry 29, 32, 24, 4, 2 and 2%, and the other 90 together 8%.", "These are the 8 modes with the largest shares of the heat on this mesh of 175 wavevectors, each with its number of equivalent wavevectors, its frequency, speed and lifetime, and their joint share: branch 2 at q = (1/7, 0, 0), ×2, 25 cm⁻¹, 4.2 km/s, 5.4 ps, 8.0%; branch 3 at q = (0, 0, 1/5), ×2, 32 cm⁻¹, 4.4 km/s, 4.5 ps, 6.4%; branch 2 at q = (0, 0, 1/5), ×2, 23 cm⁻¹, 3.3 km/s, 4.5 ps, 3.7%; branch 2 at q = (0, 1/5, 0), ×2, 32 cm⁻¹, 3.0 km/s, 3.8 ps, 3.3%; branch 3 at q = (1/7, 0, 0), ×2, 34 cm⁻¹, 3.7 km/s, 2.0 ps, 2.4%; branch 2 at q = (1/7, 0, 1/5), ×2, 29 cm⁻¹, 2.7 km/s, 4.0 ps, 2.3%; branch 1 at q = (0, 1/5, 0), ×2, 24 cm⁻¹, 2.5 km/s, 3.6 ps, 2.2%; branch 1 at q = (1/7, 0, 0), ×2, 15 cm⁻¹, 2.0 km/s, 6.0 ps, 2.1%. The modes nearest Γ also stand for the longer waves that the mesh misses, so their shares, and those of the lowest frequencies, depend on the mesh. The four-phonon rates are sampled at random, so the lifetime and share of a mode that is scattered mostly that way can be far off.", "It would be 14% higher without four-phonon scattering, the same with one isotope of each element, and the same by relaxation times. Tunnelling between modes gives 82% of it, or 1.6 W/(m K), which is left out of the shares of the heat above. Our own correction for the longest sound waves, which phono3py's mesh samples poorly, gives 4% of the conductivity. In grains of 100 nm, whose walls scatter every phonon, it is 1.89 W/(m K), or 99% as much. That includes 1.6 W/(m K) of tunnelling, which was calculated again with the walls' scattering added to the modes' widths. Of the heat in those grains, tunnelling aside, half is carried below 39 cm⁻¹ and nine tenths below 94, and the lowest three branches carry 84%. Tunnelling isn't calculated again for the mean values without four-phonon scattering and with one isotope of each element, but is held at 1.6 W/(m K).", "By the fitted force constants, the lowest optical mode at Γ is 78 cm⁻¹, with 74% of its kinetic energy on C (20% on C5 and 17% on C8) and 13% on O; and the lowest mode of the waves that double the cell, at q = (0, 0, 1/2), is 42 cm⁻¹, moving the atoms mostly along b, with 75% of its kinetic energy on C (12% on C4 and 12% on C6) and 11% on N. A mode can be low because its atoms are heavy, so these shares needn't show which atom is held most loosely.", "At 600 K its phonons are strongly damped. Heat then also shifts their frequencies, which is left out, and can change the value by a third or more. The widths and the four-phonon share may be too high, and the conductivity too low, since the crystal has stiff bonds, with phonons up to 3225 cm⁻¹, and where such bonds swing, as in a molecular ion, this method can overstate four-phonon scattering. Hydrogen's zero-point motion is large, and its effect on the force constants is left out. In our test, r²SCAN gave LiH 1.5 times its measured conductivity, and NaH 3 times a pressed pellet's.", "A separate calculation of its harmonic spectrum, by frozen waves, found no imaginary mode at its own wavevectors.", "The remaining notes are on the crystal's structure and ground state.", "Its volume ends 7% smaller than in the measured structure from which it began. The calculation leaves out thermal and zero-point expansion."]}, "run_times": {"this_property": ["Drawing of randomly displaced supercells: 7 s on 4 vCPUs (AMD EPYC).", "r²SCAN+rVV10 single point, 146 runs: from 5 s (96 atoms, 6 k-points) to 28 s (160 atoms, 6 k-points) on 16 vCPUs (Intel Xeon), summing to 33 min.", "r²SCAN DFPT permittivity and Born charges with their ground state (32 atoms, 60 k-points, further k-points of its own for the field's response): 19 s on 16 vCPUs (Intel Xeon).", "phono3py and FourPhonon, phonon Boltzmann transport with three-phonon scattering and randomly sampled four-phonon processes, after a fit of force constants to given forces (32 atoms, 175 three-phonon q-points): 28 min on 32 vCPUs (AMD EPYC).", "Together these used 24 vCPU-hours."]}}